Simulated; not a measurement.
{"series": "Capture at the levels of Ir_i in silicon", "what_changes": "the charge", "about": "These values are gathered from the members' own records, and the series may have further members that aren't given here. A pair of members is compared in the methods that have both. The methods disagree on it if two put it in opposite orders, each by more than any stated margin, and it's otherwise too close to tell if one is within that margin. Signs are counted likewise. A percentage is null where the mean size is within the margin. Agreement between methods doesn't show that they're right.", "quantities": [{"quantity": "the level above the valence band, in eV", "methods_and_checks": ["DFT, in supercells of 120 to 224 sites, with the screened hybrid HSE06, r²SCAN with 1/ε∞ of exact exchange (DD-r²SCAN), the middle-range hybrid HISS and plain r²SCAN. Each has its own band edges and its own curves, along the line between the two charges' minima. A small v is a vacancy. HSE06's levels passed their lab check, missing 55 measured ones, mostly in Si, Ge and GaN, by 0.13 eV on average (10% of the gap), while HISS's and r²SCAN's failed it. HSE06's differences within a host missed by 0.14 eV, nearly their own mean size, its only three in oxides were about 0.4 eV too shallow, and no gate oxide or silicon nitride was checked."], "members": [{"member": "(+1/0)", "note": "Its own record has further notes.", "HSE06": 0.31, "DD-r²SCAN": 0.25, "HISS": 0.47, "r²SCAN": 0.09}, {"member": "(0/-1)", "HSE06": 0.63, "DD-r²SCAN": 0.61, "HISS": 0.91, "r²SCAN": 0.39}], "agreement": {"margin": 0.03, "all methods": {"on_each_member's_sign": {"agree": 2, "disagree": 0}, "on_each_pair's_order": {"disagree": 0}}, "DD-r²SCAN against HSE06": {"on_each_member's_sign": {"agree": 2, "disagree": 0}, "on_each_pair's_order": {"disagree": 0}, "mean_difference": -0.04, "mean_absolute_difference_as_percent_of_the_mean_size": 8.5, "mean_absolute_difference_in_changes_between_members_as_percent_of_their_mean_size": 12.5}, "HISS against HSE06": {"on_each_member's_sign": {"agree": 2, "disagree": 0}, "on_each_pair's_order": {"disagree": 0}, "mean_difference": 0.22, "mean_absolute_difference_as_percent_of_the_mean_size": 46.8, "mean_absolute_difference_in_changes_between_members_as_percent_of_their_mean_size": 37.5}, "r²SCAN against HSE06": {"on_each_member's_sign": {"agree": 2, "disagree": 0}, "on_each_pair's_order": {"disagree": 0}, "mean_difference": -0.23, "mean_absolute_difference_as_percent_of_the_mean_size": 48.9, "mean_absolute_difference_in_changes_between_members_as_percent_of_their_mean_size": 6.2}}}, {"quantity": "the mean of the two charges' relaxation energies, in eV", "methods_and_checks": ["DFT, in supercells of 120 to 224 sites, with the screened hybrid HSE06, r²SCAN with 1/ε∞ of exact exchange (DD-r²SCAN), the middle-range hybrid HISS and plain r²SCAN. Each has its own band edges and its own curves, along the line between the two charges' minima. A small v is a vacancy. These missed their lab check: 20 in HSE06, mostly in GaN, were too large by 0.17 eV on average (53% of their mean), as an offset and not a factor, though changes within a host were good to 28%."], "members": [{"member": "(+1/0)", "note": "Its own record has further notes.", "HSE06": 0.11, "DD-r²SCAN": 0.1, "HISS": 0.13, "r²SCAN": 0.07}, {"member": "(0/-1)", "HSE06": 0.19, "DD-r²SCAN": 0.18, "HISS": 0.22, "r²SCAN": 0.14}], "agreement": {"margin": 0.03, "all methods": {"on_each_member's_sign": {"agree": 2, "disagree": 0}, "on_each_pair's_order": {"disagree": 0}}, "DD-r²SCAN against HSE06": {"on_each_member's_sign": {"agree": 2, "disagree": 0}, "on_each_pair's_order": {"disagree": 0}, "mean_difference": -0.01, "mean_absolute_difference_as_percent_of_the_mean_size": 6.7, "mean_absolute_difference_in_changes_between_members_as_percent_of_their_mean_size": 0.0}, "HISS against HSE06": {"on_each_member's_sign": {"agree": 2, "disagree": 0}, "on_each_pair's_order": {"disagree": 0}, "mean_difference": 0.025, "mean_absolute_difference_as_percent_of_the_mean_size": 16.7, "mean_absolute_difference_in_changes_between_members_as_percent_of_their_mean_size": 12.5}, "r²SCAN against HSE06": {"on_each_member's_sign": {"agree": 2, "disagree": 0}, "on_each_pair's_order": {"disagree": 0}, "mean_difference": -0.045, "mean_absolute_difference_as_percent_of_the_mean_size": 30.0, "mean_absolute_difference_in_changes_between_members_as_percent_of_their_mean_size": 12.5}}}, {"quantity": "the classical barrier to capturing a hole, in eV, where the level is in the gap and the curves give one under 2.5", "methods_and_checks": ["DFT, in supercells of 120 to 224 sites, with the screened hybrid HSE06, r²SCAN with 1/ε∞ of exact exchange (DD-r²SCAN), the middle-range hybrid HISS and plain r²SCAN. Each has its own band edges and its own curves, along the line between the two charges' minima. A small v is a vacancy. These missed their lab check: half of 16 in HSE06 were 0.12 to 2.3 eV where the measured activation energy is under 0.09, so a high one doesn't show that the real capture is slow."], "members": [{"member": "(+1/0)", "note": "Its own record has further notes. HSE06's and DD-r²SCAN's rest on an extended curve.", "HSE06": 0.08, "DD-r²SCAN": 0.06, "r²SCAN": 0.0}, {"member": "(0/-1)", "note": "HSE06's, DD-r²SCAN's and HISS's rest on an extended curve."}]}]}